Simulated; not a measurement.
{"formula": "PuNb2O8", "space_group": "C2/m", "property": "Bader charges", "method": {"name": "r²SCAN+U (U = 1 eV on Pu), with Bader's analysis of the density", "program": "our DFT code", "known_error": "In our tests on over 100 crystals, our DFT code's and VASP's mean charges of an element differed by 0.01 e in the median, and by about 0.3 e at most, in perchlorates, where our DFT code's match a calculation with all the electrons."}, "notes": ["Sites are numbered by element in the order of the structure's list, and are given only where an element's atoms differ by 0.05 e or more.", "A Bader charge is not an oxidation state: in a salt it's usually smaller, and in an alloy it also counts how the atoms share the space.", "Our own script averages the atoms' charges, and gives any maximum of the density on a bond between two like atoms of a non-metal or metalloid to those atoms.", "The values leave out spin–orbit coupling.", "The remaining notes are on the crystal's structure and ground state.", "r²SCAN+U can choose the wrong magnetic order, or give one to a crystal that really has none."], "caution": "The crystal's structure or ground state is in some doubt; see the notes after the results.", "values": {"mean_charges_e": {"Pu": 2.82, "Nb": 2.82, "O": -1.06}, "charges_of_unlike_sites_e": {"O1": -0.8, "O2": -1.1, "O3": -1.17}, "mean_basin_volumes_Å3": {"Pu": 14.5, "Nb": 9.4, "O": 13.1}}, "structure": {"cell": {"a": 9.355, "b": 5.786, "c": 5.238, "beta": 102.76}, "sites": [["Pu", "2a", 0, 0, 0], ["Nb", "4i", 0.3308, 0, 0.5018], ["O", "4i", 0.1101, 0, 0.7708], ["O", "4i", 0.4466, 0, 0.2631], ["O", "8j", 0.1698, 0.2156, 0.2919]], "relaxed_in": "r²SCAN+U (U = 1 eV on Pu)", "starting_structure": "a calculated one from the Alexandria database"}, "ground_state": {"method": "r²SCAN+U", "program": "our DFT code", "energy_above_hull_meV_per_atom": 47, "magnetic_order": "ferromagnetic", "kind_of_order_is_decided_in_this_method": false}, "notes_on_the_results": {"notes": ["The remaining notes are on the crystal's structure and ground state.", "The ground state's moments on plutonium are the spins alone, without the orbital moments that spin–orbit coupling brings. The real moments on plutonium, and their order, may be quite different, or they may vanish.", "The magnetic order is undecided, since the lowest states are too close to rank with confidence.", "An order of the f orbitals strains the crystal by up to 0.7% and shifts atoms by up to 0.04 Å, which is averaged out in the structure that is given."]}, "run_times": {"this_property": ["Our DFT code, r²SCAN+U single point with Bader charges (11 atoms, 336 k-points, spin-polarised): 70 s on 16 vCPUs (Intel Xeon)."]}}